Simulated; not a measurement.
{"formula": "Ti2Mo4Ge3C3", "space_group": "C2/c", "property": "orbital make-up of the electronic states", "method": {"name": "r²SCAN, with Löwdin's projections of the states", "program": "our DFT code", "known_error": "In our tests on 61 crystals, our DFT code and VASP agreed within 0.05 eV on a centre and 1 point on a share nine times in ten, but another choice of orbitals often changes a share by 10 to 60% of itself, and typically moves a centre by 0.1 eV, or by 0.3 for an early metal's d and 0.7 for a metal's p."}, "notes": ["Our DFT code projects the states on free atoms' orbitals, made orthogonal by Löwdin's method, and our own script averages over energy, so counts and shares are approximate.", "A shell's centre is the mean energy of the middle 80% of its filled states, over all its element's atoms, and its marks are the means around their 10% and 90% points. Its count includes its share of the bonds, so a formally empty shell has one too.", "Energies are from the Fermi level, and states are counted down to −17 eV. A shell may have gaps between its marks, so its centre is a mean and needn't be a level. Weight in a distant band can pull a mark far out, and the centre too.", "Densities of states are of both spins, and are converged to about 5%, except beside narrow peaks and in dips. Those at the Fermi level are averaged over about 0.1 eV, so beside a steep edge they take in its tail.", "The rest of the states lies in shells that aren't named, such as most elements' outer s, or in no orbital, as between the atoms. Most metals' empty p shells aren't projected on, so their neighbours' counts and shares take in part of that weight."], "structure": {"cell": {"a": 9.417, "b": 5.471, "c": 12.713, "beta": 104.22}, "sites": [["Ti", "8f", 0.0529, 0.0841, 0.9047], ["Mo", "8f", 0.1123, 0.4183, 0.0875], ["Mo", "8f", 0.2202, 0.4154, 0.4125], ["Ge", "4e", 0, 0.5762, 0.25], ["Ge", "8f", 0.1704, 0.0883, 0.2488], ["C", "4c", 0.25, 0.25, 0], ["C", "8f", 0.0799, 0.2405, 0.4998]], "relaxed_in": "r²SCAN", "starting_structure": "a calculated one from the Open Quantum Materials Database"}, "values": {"filled_shells": {"Ti 3d": {"electrons_per_atom": 2.9, "centre_eV": -2.92, "lower_mark_eV": -7.5, "upper_mark_eV": -0.5}, "Mo 4d": {"electrons_per_atom": 5.2, "centre_eV": -3.58, "lower_mark_eV": null, "upper_mark_eV": -0.7}, "Ge 4s": {"electrons_per_atom": 1.4, "centre_eV": -9.11, "lower_mark_eV": -11.1, "upper_mark_eV": -4.9}, "Ge 4p": {"electrons_per_atom": 2.8, "centre_eV": -3.57, "lower_mark_eV": -7.5, "upper_mark_eV": -1.2}, "C 2p": {"electrons_per_atom": 3.2, "centre_eV": -5.01, "lower_mark_eV": -6.4, "upper_mark_eV": -2.9}}, "states_at_the_fermi_level_per_eV_per_atom": 0.56, "mean_states_per_eV_per_atom_in_ranges_from_the_fermi_level": {"−1.5 to 0 eV": 0.46, "−0.3 to 0 eV": 0.52, "0 to 0.3 eV": 0.64, "0 to 1.5 eV": 0.59}, "shares_at_the_fermi_level_percent": {"Mo 4d": 59, "Ti 3d": 20, "Ge 4p": 12, "C 2p": 5, "Ge 4s": 1, "the rest": 3}, "states_at_the_fermi_level_per_eV_per_atom_of_its_element": {"Ti 3d": 0.67, "Mo 4d": 0.99, "Ge 4s": 0.029, "Ge 4p": 0.27, "C 2p": 0.11}}, "ground_state": {"method": "r²SCAN", "program": "our DFT code", "energy_above_hull_meV_per_atom": 76, "magnetic_order": "none"}, "notes_on_the_results": {"notes": ["Part of Mo 4d lies far down, among the s bands, which pull its lower mark down to −8.1 eV, so that isn't given as a value.", "Within 1.5 eV of the Fermi level the density of states, per eV and atom and averaged over about 0.1 eV, is highest (0.81) at the upper end of that range. Within 1.5 eV of the Fermi level it is lowest (0.32) at the lower end of that range."]}, "run_times": {"this_property": ["Our DFT code, r²SCAN single point with density of states (24 atoms, 192 k-points, 1,176-point k-mesh for the density of states): 4.5 min on 16 vCPUs (Intel Xeon)."]}}